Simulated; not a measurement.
{"formula": "Mg2Au8Ga", "space_group": "Immm", "property": "relaxed structure and formation energy", "method": {"name": "r²SCAN", "program": "dft", "known_error": "On alloys and other crystals with few anions or none in our tests, it missed measured formation enthalpies by 0.05 eV per atom and volumes by 1.5% on average. Its competing phases and elements may have used any of our builds. Put on one zero, their energies agreed within 0.13 meV per atom in nine of ten, but about one magnetic run in fifty ended in another state."}, "notes": ["A learned potential took the relaxation's first steps, and DFT finished it. No distortion of lower symmetry was looked for, except any that an order of spins or orbitals brings, so the crystal may be unstable against one.", "The values with spin–orbit coupling rest on a further run, with no atom moved. All the others leave it out.", "The hull is built from a list of measured and predicted phases of these elements, in the same method. Most of those were relaxed by a learned potential and then loosely by DFT, which in a few left the potential's cell as it was.", "In our tests the cohesive energies of 22 transition metals missed by 0.4 eV per atom on average, and a compound carries its elements' errors in proportion.", "The states at the Fermi level are averaged over about 0.1 eV.", "A label such as Au1 counts that element's sites, in the structure's order.", "The formation energy is relative to hcp Mg, fcc Au and α-Ga.", "Our list of phases has no other structure of this formula, so none was compared."], "structure": {"cell": {"a": 4.6, "b": 6.246, "c": 13.521}, "sites": [["Mg", "4i", 0, 0, 0.1892], ["Au", "4g", 0, 0.2363, 0], ["Au", "4j", 0.5, 0, 0.3168], ["Au", "8l", 0, 0.2743, 0.3643], ["Ga", "2c", 0.5, 0.5, 0]], "relaxed_in": "r²SCAN", "before_relaxation": {"source": "a calculated one from the Alexandria database", "space_group": "Immm", "cell": {"a": 4.606, "b": 6.383, "c": 13.638}, "sites": [["Mg", "4i", 0, 0, 0.1896], ["Au", "4g", 0, 0.234, 0], ["Au", "4j", 0.5, 0, 0.3179], ["Au", "8l", 0, 0.2748, 0.3638], ["Ga", "2c", 0.5, 0.5, 0]]}}, "values": {"formation_energy_eV_per_atom": -0.31, "energy_above_hull_meV_per_atom": 32, "cohesive_energy_eV_per_atom": 3.37, "band_gap_eV": 0.0, "states_at_fermi_level_per_eV_per_atom": 0.26, "unenhanced_sommerfeld_coefficient_mJ_per_K2_per_mol_of_atoms": 0.61, "density_g_per_cm3": 14.48, "volume_Å3_per_atom": 17.66, "magnetic_order": "none", "formation_energy_with_spin_orbit_eV_per_atom": -0.315, "band_gap_with_spin_orbit_eV": 0.0, "states_at_fermi_level_with_spin_orbit_per_eV_per_atom": 0.26, "dimensions_of_bonding": 3, "is_polar": false, "nearest_neighbours_Å": {"Au–Ga": 2.51, "Mg–Au": 2.79, "Au–Au": 2.82}, "neighbours": {"Mg": "12 Au at 2.79 to 3.12 Å [anticuboctahedron]", "Au1": "2 Ga at 2.83 Å, 8 Au at 2.94 to 3.29 Å and 2 Mg at 2.95 Å", "Au2": "8 Au (2 at 2.82, 4 at 2.94 and 2 at 2.97 Å) and 4 Mg (2 at 2.88 and 2 at 3.12 Å)", "Au3": "1 Ga at 2.51 Å, 3 Mg (2 at 2.79 and 1 at 2.92 Å) and 6 Au (2 at 2.82 and 4 at 2.94 Å)", "Ga": "8 Au (4 at 2.51 and 4 at 2.83 Å) [distorted cube]"}, "lowest_mixture_of_other_formulas": [{"formula": "Mg3Au10", "space_group": "P6_3/m", "share_of_atoms": 0.788, "formation_energy_eV_per_atom": -0.382, "structure_is_by_analogy": true}, {"formula": "Au3Ga2", "space_group": "Pnma", "share_of_atoms": 0.151, "formation_energy_eV_per_atom": -0.187, "structure_is_from": "Alexandria"}, {"formula": "AuGa", "space_group": "Pnma", "share_of_atoms": 0.061, "formation_energy_eV_per_atom": -0.219, "structure_is_from": "the Materials Project"}], "energy_above_that_mixture_meV_per_atom": 32}, "notes_on_the_results": {"notes": ["No lower state came from starting with parallel spins."]}, "run_times": {"relaxation_and_ground_state": ["The learned potential PET-MAD, first guess at the structure, which DFT may not use (11 atoms): 19 s on 4 vCPUs (AMD EPYC).", "r²SCAN single point, 5 runs (11 atoms): from 13 s (200 k-points, light settings) to 22 s (480 k-points) on 4 vCPUs (AMD EPYC), summing to 94 s.", "r²SCAN relaxation (11 atoms, 192 k-points, 6 steps): 12 s on 16 vCPUs (AMD EPYC).", "r²SCAN single point with band energies (11 atoms, 240 k-points, bands at 220 k-points): 18 s on 16 vCPUs (AMD EPYC).", "r²SCAN single point with density of states (11 atoms, 135 k-points, 1,080-point k-mesh for the density of states): 14 s on 16 vCPUs (AMD EPYC).", "r²SCAN+SOC single point with density of states (11 atoms, 135 k-points, 1,080-point k-mesh for the density of states): 44 s on 16 vCPUs (AMD EPYC).", "Together these used 31 vCPU-minutes."]}}